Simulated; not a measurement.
{"formula": "La2Cu3Zn", "space_group": "Fmmm", "property": "Bader charges", "method": {"name": "r²SCAN, with Bader's analysis of the density", "program": "our DFT code", "known_error": "In our tests on over 100 crystals, our DFT code's and VASP's mean charges of an element differed by 0.01 e in the median, and by about 0.3 e at most, in perchlorates, where our DFT code's match a calculation with all the electrons."}, "notes": ["A Bader charge is not an oxidation state: in a salt it's usually smaller, and in an alloy it also counts how the atoms share the space.", "Our own script averages the atoms' charges, and gives any maximum of the density on a bond between two like atoms of a non-metal or metalloid to those atoms.", "Electrons between the atoms, as in an electride, count as an atom's unless the density has a maximum there."], "values": {"mean_charges_e": {"La": 1.4, "Cu": -0.75, "Zn": -0.56}, "mean_basin_volumes_Å3": {"La": 23.1, "Cu": 20.2, "Zn": 20.3}}, "structure": {"cell": {"a": 7.734, "b": 8.72, "c": 15.088}, "sites": [["La", "8f", 0.25, 0.25, 0.25], ["La", "8g", 0.2443, 0, 0], ["Cu", "8i", 0, 0, 0.1662], ["Cu", "16m", 0, 0.2501, 0.0831], ["Zn", "8i", 0, 0, 0.3339]], "relaxed_in": "r²SCAN", "starting_structure": "a calculated one from the Alexandria database"}, "ground_state": {"method": "r²SCAN", "program": "our DFT code", "energy_above_hull_meV_per_atom": 14, "magnetic_order": "none"}, "run_times": {"this_property": ["Our DFT code, r²SCAN single point with Bader charges (12 atoms, 400 k-points): 18 s on 16 vCPUs (AMD EPYC)."]}}